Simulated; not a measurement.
{"formula": "Cs4KHg3F12", "space_group": "Im-3m", "property": "band gap", "method": {"name": "HSE06, without phonons or spin–orbit coupling", "program": "dft", "known_error": "In our tests HSE06 and r²SCAN disagreed on which magnets are half-metals, as on Co₂MnSi and Co₂FeSi, and we have no test of one spin's gap against measurement."}, "notes": ["HSE06 exaggerates a metal's splitting of the spins, and can make a half-metal of one that really has no such gap, or no moments.", "The calculation keeps the crystal's symmetry, so it could miss a gap that needs orbitals or charges to order, or atoms to pair.", "The remaining notes are on the crystal's structure and ground state.", "Without a U, r²SCAN can turn an insulating oxide or halide with moments into a metal.", "r²SCAN can give a metal moments that are too large, or that the real one lacks, and can choose the wrong order."], "caution": "The crystal's structure or ground state is in some doubt; see the notes after the results.", "values": {"band_gap_eV": 0.0, "gap_of_one_spin_eV": 4.3, "sizes_of_the_largest_moments_within_atomic_spheres_μB": {"Hg": 0.12}}, "structure": {"cell": {"a": 9.269}, "sites": [["Cs", "8c", 0.25, 0.25, 0.25], ["K", "2a", 0, 0, 0], ["Hg", "6b", 0, 0.5, 0.5], ["F", "12d", 0.25, 0, 0.5], ["F", "12e", 0.2709, 0, 0]], "relaxed_in": "r²SCAN", "starting_structure": "a calculated one from the Alexandria database"}, "ground_state": {"method": "r²SCAN", "program": "dft", "energy_above_hull_meV_per_atom": 0, "band_gap_eV": 0.0, "band_gap_with_spin_orbit_eV": 0.0, "magnetic_order": "ferromagnetic", "kind_of_order_is_decided_in_this_method": false}, "notes_on_the_results": {"notes": ["It is a half-metal in HSE06: the majority spin has a gap of 4.30 eV, with the Fermi level about 0.5 eV above the gap's lower edge.", "In r²SCAN it is a half-metal too.", "The remaining notes are on the crystal's structure and ground state.", "The ground state's Fermi level lies about 0.2 eV below a gap of about 2.8 eV, with 1 hole between them for every 20 atoms. A functional without exact exchange, or a high symmetry, can spread out a carrier that the real crystal traps."]}, "run_times": {"this_property": ["HSE06 single point with band energies (20 atoms, 32 k-points, bands at 4 k-points, spin-polarised): 58 s on 16 vCPUs (AMD EPYC)."]}}